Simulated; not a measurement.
{"formula": "YAg3Te3", "space_group": "R-3", "property": "large polarons", "method": {"name": "r²SCAN+rVV10, by Fröhlich's model and Feynman's solution of it, from the band masses, the Born charges and the vibrations at Γ, with the response to a field in r²SCAN", "program": "dft", "known_error": "In our tests on six simple semiconductors and halides, the electrons' coupling lay within 20% of the value that follows from measurements in five (listed by Devreese, arXiv:cond-mat/0004497) and was half of it in CuCl (whose measured phonon we took from memory), and holes, edges of d or f bands and compounds of Pb, Bi or Po weren't tested."}, "notes": ["Spin–orbit coupling is left out. Where an edge is made of the levels of Te, other than s levels, it can change that carrier's mass severalfold, and the other values change with the mass.", "Masses are in electron masses, at the polar phonons' energy from each band edge, and α is the Fröhlich coupling. The model leaves out short-range forces, which can trap a carrier whatever its α.", "Here k is in the reciprocal vectors of the cell that is given.", "The remaining notes are on the crystal's structure and ground state.", "r²SCAN+rVV10 puts Cu's and Ag's filled d levels too high, so such a compound's gap is typically 0.6 to 1.1 eV too narrow, and can close.", "With spin–orbit coupling a gap in r²SCAN+rVV10 is usually too narrow, so it needn't be nearer the real one than the gap without."], "caution": "Some of these results are doubtful; see the notes after them.", "values": {"electron_frohlich_coupling": 0.533, "electron_polaron_binding_meV": 9.9, "electron_polaron_mass_m_e": 0.22, "hole_frohlich_coupling": 0.703, "hole_polaron_binding_meV": 13, "hole_polaron_mass_m_e": 0.51, "mean_longitudinal_polar_phonon_meV": 19}, "structure": {"cell": {"a": 7.726, "c": 21.998}, "sites": [["Ag", "18f", 0.0058, 0.3626, 0.3693], ["Y", "6c", 0, 0, 0.1677], ["Te", "18f", 0.0007, 0.3187, 0.5734]], "relaxed_in": "r²SCAN+rVV10", "starting_structure": "a calculated one from the Open Quantum Materials Database"}, "ground_state": {"method": "r²SCAN+rVV10", "program": "dft", "energy_above_hull_meV_per_atom": 11, "magnetic_order": "none"}, "notes_on_the_results": {"notes": ["ε∞ is 10.12 and ε₀ is 17.0, and 1/ε∞ − 1/ε₀, as a mean over directions, is 0.0403. The longitudinal polar modes that screen most lie between 8 and 21 meV.", "Electrons, at Γ: the conductivity mass is 0.20, and α uses ⟨√m⟩² = 0.22. Summed over the polar modes, α is 0.53, and with a mean phonon of 19 meV the length √(ħ/2mω) is 30.3 Å. The polaron is bound by 9.9 meV, and its mass is 0.22. With the band's anisotropy, the coupling is taken to add to the polaron's mass as α = 0.59 would in a round band. By direction and band, the masses run from about 0.11 to 0.36 or more, so one mass stands for them only roughly. Another valley at a point near k = (0.53, −0.07, 0.42), 0.10 eV further from the gap, is left out.", "Holes, at Γ: the conductivity mass is 0.44, and α uses ⟨√m⟩² = 0.42, over 2 bands. Summed over the polar modes, α is 0.70, and with a mean phonon of 19 meV the length √(ħ/2mω) is 22.1 Å. The polaron is bound by 13.3 meV, and its mass is 0.51. By direction and band, the masses run from about 0.13 to 1.2 or more, so one mass stands for them only roughly.", "With so narrow a calculated gap, ε∞ and a light band's mass can be far off, and the polarons' values with them."]}, "run_times": {"this_property": ["r²SCAN+rVV10 finite-difference Γ-point phonons with their ground state (14 atoms, 4×4×4 k-mesh): 3.3 min on 16 vCPUs (Intel Xeon).", "r²SCAN DFPT permittivity and Born charges with their ground state (14 atoms, 4×4×4 k-mesh, further k-points of its own for the field's response): 1.8 min on 16 vCPUs (AMD EPYC).", "r²SCAN+rVV10 single point with band energies, 4 runs (14 atoms, 3×3×3 k-mesh): from 9 s (bands at 31 k-points) to 22 s (bands at 77 k-points) on 16 vCPUs (Intel Xeon), summing to 59 s.", "Together these used 97 vCPU-minutes."]}}